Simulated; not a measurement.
{"title": "A matched pair for the selective deposition of TiO₂: TiCl₄, with no inhibitor, on TiN(100) and on Al₂O₃", "precursor": "TiCl₄ [titanium tetrachloride]", "series": ["Selective deposition: each precursor, with no inhibitor, on two surfaces. The first is bare TiN(100), and the second is amorphous Al₂O₃ with 7.2 OH per nm²", "Selective deposition: TiCl₄ [titanium tetrachloride], with no inhibitor, on two surfaces. The first is bare TiN(100), and the second is each member in turn"], "method": "Plane-wave PAW DFT, on periodic slabs. Learned potentials quenched any glass and proposed the poses and paths, and r²SCAN+rVV10 refined the lowest, so it gives the structures, bond lengths and charges. The other functionals' energies are single points on those structures, with hybrids only where the slab has a gap. A lower pose or path may exist, and only a few sorts of first reaction were searched.", "known_errors": "Such calculations failed our test of whether they predict a measured selectivity. A kinetic rule, which we fixed beforehand, turned their energies into a call of growth on one surface, on the other, or with no selectivity. It was right for 22 of 50 published cases (44%), where always saying “no selectivity” is right for 25. Of the 25 selective cases it got 6 and had 3 backwards, and it called 9 of the other 25 selective. Where all the functionals agreed it was right for 19 of 38. On 24 further cases it got 11, as does that same guess. This tests the slabs, the energies and that rule together, and says nothing of any one energy's accuracy. The simpler comparisons of rates that are given here weren't tested themselves, and neither they nor the methods' agreement should be read as a forecast of whether or where a film grows. Each surface is one small, ideal patch, which is taken to stay as it is. A rate is that of the most reactive site that was found, however scarce, so a face with few such sites can seem as reactive as one with many. Steps, grain boundaries, dirt, later reactions, the precursor's decomposition in the gas and the growth of nuclei are left out, so a ratio of first steps' rates isn't a film's selectivity. This method's transition states missed our check against measurements: r²SCAN+rVV10 put 18 of 19, mostly of small molecules on silicon and metals, lower against the gas than experiments do, and was off by 0.38 eV on average (76% of their mean size, or 3.7 decades in a rate at 250 °C), and rev-vdW-DF2 by 0.30 eV (59%). A second check judged r²SCAN+rVV10's mean errors by pass marks that we fixed beforehand. Its measurements are mostly of small molecules, and its desorptions mostly of weakly bound ones, near 200 K. The 55 free-energy barriers to desorption from metals were 22% off, mostly too high, which passes, but is no better than guessing one value for all (rev-vdW-DF2 was 30% off, mostly too low, and misses). Without Au and Ag r²SCAN+rVV10's error is 32%, which would miss. The 31 on bare oxides and graphite were 18% off, which passes (rev-vdW-DF2 was 29% off, and misses). The 20 prefactors of desorption were 1.5 decades off, mostly too high, which only just passes, but is no better than guessing one value for all. The 16 free-energy barriers to a first reaction on metals were 26% off, mostly too low, which misses (rev-vdW-DF2 was 26% off, mostly too low, and misses). The 14 free-energy barriers to a layer's decomposition on metals were 51% off, mostly too high, which misses, and is no better than guessing one value for all (rev-vdW-DF2 was 50% off, and misses). The worst was four times too high, in a perfect layer that left its fragments no free site, and 3 more layers gave no value. The 10 chances that a precursor reacts at a collision were 4.2 decades off, too high in 8, which misses, and is no better than guessing one value for all (rev-vdW-DF2 was 4.0 decades off, too high in 8, and misses). About half of those references are our estimates from the dose that saturates a face, whereas the calculation is for its best site. The 12 chances that H₂ or CH₄ reacts at a collision with a metal were 1.6 decades off, too high in 12, which passes (rev-vdW-DF2 was 1.0 decades off, too high in 10, and passes). The 43 full layers' densities were 27% off, which misses. On metals the outcome was right for 42 of 43 molecules that react on heating, and 18 of 27 that leave whole, which misses. Another 5 of its slowest cases hadn't ended. No rate was checked for a precursor of Mo, Ru or Hf, on a native oxide, or for any precursor on a layer. The Al₂O₃ slab isn't in its lowest form. The values here count from the slab as it was prepared, unless they say otherwise.", "definitions": "Energies are electronic ones, in eV, with no zero-point term. A binding energy, a top and a reaction energy count from the surface and the molecule apart, and are negative where they lie lower. A reaction's top is its highest saddle, or what stands in for one, and its products may lie higher still. Its barrier is that top above the whole molecule's bound state, as it's given. No barrier was searched between that state and the gas or a path's start, so the desorption barrier is taken as the binding's size. A reaction's values are those of the site where its path was followed, and its product may lie lower at another. A table of the fastest reaction's rates takes each method's own fastest at each temperature. A star marks what is bound to the surface, and ·H a molecule or ligand that has taken up a hydrogen.", "rates": {"about": "Rates are by transition-state theory, from each named method's energies on r²SCAN+rVV10's structures, with a value for each temperature. The spread is the range of the methods' logarithms. rev-vdW-DF2 and optB88-vdW are close kin, so their agreement shows little. Gases are ideal, with their translation, rigid rotation, symmetry number and spin. Calculated vibrations are r²SCAN+rVV10's harmonic ones, of the whole molecule and of the surface's light atoms that it engages. A small imaginary one counts as real, and any under 50 cm⁻¹ is raised to that. Estimated vibrations come from a rule of ours, which turns a gas's rigid motions into soft vibrations and is fitted to calculated ones, so their prefactors are only typical ones. On 919 calculated states, most of them outside that fit, it misses the free energy's thermal part by 12% on average (about 13-fold in a rate at 280 °C), and by far more with bulky ligands, so it's shifted to match a like calculated state where there is one. Every site is taken to cover 0.2 nm², to match the calculated one, to ignore its neighbours and to trap each molecule that strikes it while it's empty. Desorption follows from that by detailed balance. “At once” marks a constant over kT/h, about 10¹³ s⁻¹, where this theory fails and no spread is given. A reaction's rate is how fast an unreacted site is converted for good, if that were its only reaction. A product can fall back until its by-product leaves, or until a further step uses it up, which is assumed to take a second. Only the time that a site spends unreacted is counted, so a rate can exceed that step's. The rate includes the wait for a molecule, so it can't exceed the collisions, and methods that all reach that limit may still differ on the barrier. Tunnelling, other conformers and a weakly bound molecule's free gliding are left out, so the spread isn't the whole error. These are single steps on an ideal face, and not rates of growth.", "celsius": [150, 250, 350], "pressures_Pa": {"precursor": 10}}, "surfaces": {"TiN(100)": {"is": "bare TiN(100)", "work_function_eV": {"r²SCAN+rVV10": 2.79}}, "Al₂O₃": {"is": "amorphous Al₂O₃ with 7.2 OH per nm²", "note": "This is one patch of 1.1 nm² of one glass, whose sites differ from each other and from other patches'.", "slab's_band_edges_from_the_vacuum_eV": {"r²SCAN+rVV10": {"highest_filled": -6.72, "lowest_empty": -2.14}, "HSE06-D3(BJ)": {"highest_filled": -7.6, "lowest_empty": -1.92}}}}, "precursor_on_the_clean_surfaces": {"TiN(100)": {"cell": "1.16 nm², 104 atoms before the gas, 3×3 k-points and 510 eV", "whole_molecule": {"held_by": "1 bond between its Ti and the face's N and 4 bonds between its Cl and the face's Ti", "shortest_distances_Å": {"its Ti to the face's N": 1.95, "its Cl to the face's Ti": 2.5}, "its_most_stretched_bond": "Ti–Cl, by 10%", "bader_charge_of_the_bound_molecule_e": -0.97, "binding_energy_eV": {"r²SCAN+rVV10": -4.39, "rev-vdW-DF2": -3.84, "optB88-vdW": -4.01, "spread": "0.55 eV (13%)"}, "vibrations": "calculated", "desorption": {"log10_prefactor_per_second_at_250_C": 18.5, "log10_rate_constant_per_second": {"r²SCAN+rVV10": [-32.5, -22.7, -16.1], "rev-vdW-DF2": [-25.9, -17.4, -11.7], "optB88-vdW": [-27.9, -19.0, -13.0], "spread": [6.6, 5.3, 4.4]}}}, "fastest_reaction_by_r²SCAN+rVV10_at_250_C": {"equation": "TiCl₄ → TiCl₃* + Cl*", "doubts": ["Some of these results are doubtful; see the notes after them."], "sort": "scission of its Ti–Cl bond", "lengths_at_its_top_Å": {"Ti–Cl, parting": 3.87}, "bader_charge_of_the_gas's_atoms_at_its_end_e": -1.14, "barrier_eV": {"r²SCAN+rVV10": 1.26, "rev-vdW-DF2": 1.23, "optB88-vdW": 1.2, "spread": "0.06 eV (5%)"}, "top_eV": {"r²SCAN+rVV10": -3.12, "rev-vdW-DF2": -2.61, "optB88-vdW": -2.8, "spread": "0.51 eV (16%)"}, "vibrations": "calculated", "log10_prefactor_per_second_at_250_C": 13.4, "notes_on_the_results": {"doubts": ["By r²SCAN+rVV10 at 250 °C its product mostly falls back, so its rate rests on the assumed further step, and would be higher if that is quicker."]}}, "log10_rate_of_the_fastest_reaction_per_site_per_second": {"r²SCAN+rVV10": [-10.8, -8.5, -6.9], "rev-vdW-DF2": [-11.6, -9.2, -7.5], "optB88-vdW": [-11.1, -8.7, -7.1], "spread": [0.8, 0.7, 0.6]}}, "Al₂O₃": {"cell": "1.11 nm², 111 atoms before the gas, 1×1 k-points and 540 eV", "whole_molecule": {"held_by": "2 bonds between its Ti and the face's O and 1 hydrogen bond between its Cl and the face's H", "shortest_distances_Å": {"its Ti to the face's O": 2.12, "its Cl to the face's H": 2.46}, "its_most_stretched_bond": "Ti–Cl, by 6%", "bader_charge_of_the_bound_molecule_e": -0.14, "binding_energy_eV": {"r²SCAN+rVV10": -1.6, "rev-vdW-DF2": -1.27, "optB88-vdW": -1.52, "HSE06-D3(BJ)": -1.75, "ωB97M-V": -1.71, "spread": "0.48 eV (30%)"}, "vibrations": "calculated", "desorption": {"log10_prefactor_per_second_at_250_C": 17.8, "log10_rate_constant_per_second": {"r²SCAN+rVV10": [0.1, 3.5, 5.8], "rev-vdW-DF2": [4.0, 6.6, 8.4], "optB88-vdW": [1.1, 4.3, 6.5], "HSE06-D3(BJ)": [-1.7, 2.0, 4.6], "ωB97M-V": [-1.2, 2.4, 4.9], "spread": [5.7, 4.6, 3.8]}}}, "fastest_reaction_by_r²SCAN+rVV10_at_250_C": {"equation": "O–H* + TiCl₄ → O–TiCl₃* + HCl", "sort": "exchange of its Cl with the face's O–H", "lengths_at_its_top_Å": {"O–H, parting": 0.98, "H–Cl, forming": 2.02, "Ti–O, forming": 1.93}, "barrier_eV": {"r²SCAN+rVV10": 0.49, "rev-vdW-DF2": 0.54, "optB88-vdW": 0.59, "HSE06-D3(BJ)": 0.43, "ωB97M-V": 0.59, "spread": "0.16 eV (33%)"}, "top_eV": {"r²SCAN+rVV10": -1.1, "rev-vdW-DF2": -0.73, "optB88-vdW": -0.92, "HSE06-D3(BJ)": -1.32, "ωB97M-V": -1.12, "spread": "0.59 eV (54%)"}, "reaction_energy_with_the_by_product_in_the_gas_eV": {"r²SCAN+rVV10": -0.86, "rev-vdW-DF2": -0.73, "optB88-vdW": -0.86, "HSE06-D3(BJ)": -1.07, "ωB97M-V": -1.02, "spread": "0.34 eV (40%)"}, "desorption_barrier_of_the_by_product_eV": {"r²SCAN+rVV10": 0.48, "rev-vdW-DF2": 0.38, "optB88-vdW": 0.47, "HSE06-D3(BJ)": 0.45, "ωB97M-V": 0.42, "spread": "0.10 eV (21%)"}, "vibrations": "calculated and estimated", "log10_prefactor_per_second_at_250_C": 12.1}, "log10_rate_of_the_fastest_reaction_per_site_per_second": {"r²SCAN+rVV10": [4.3, 4.2, 4.2], "rev-vdW-DF2": [4.3, 4.1, 3.5], "optB88-vdW": [4.2, 4.2, 4.1], "HSE06-D3(BJ)": [4.3, 4.2, 4.2], "ωB97M-V": [4.2, 4.2, 4.2], "spread": [0.1, 0.1, 0.7]}, "other_reactions": [{"equation": "TiCl₄ → TiCl₃* + Cl*", "doubts": ["Some of these results are doubtful; see the notes after them."], "r²SCAN+rVV10": {"top_eV": -1.21}, "notes_on_the_results": {"doubts": ["At 250 °C its product mostly falls back.", "Its top has no imaginary vibration among the atoms that were moved, so it's very flat, or needs more of the face to move.", "Its saddle is very loose, or another motion's."]}}]}}, "comparison": {"about": "These are calculated steps on ideal slabs, and no forecast of whether or where a film grows, even where the methods agree. A rule that we built on such steps called 22 of 50 published cases of selective deposition rightly (44%), where always saying “no selectivity” gets 25. What follows comes from the same states as the rates above. The precursor's uptake is how often an empty site gains it for at least a second. Where the bound molecule stays that long, every collision is assumed to count, less any that a calculated saddle before that state turns back. Otherwise it's the collisions times the chance of its likeliest reaction that leaves its central atom there. It has a range where a product can fall back or carry that atom off, or where the whole molecule, if it ignored its neighbours, would fill most sites but leaves within a second, as the further step that uses that state up takes a second or no time. Where r²SCAN+rVV10 has a by-product leave within that second, its calculated exit is the further step, and gives no range.", "log10_of_the_precursor's_uptake_on_TiN(100)_over_that_on_Al₂O₃": {"r²SCAN+rVV10": [0.0, 0.0, 0.0], "rev-vdW-DF2": [0.0, 0.1, 0.7], "optB88-vdW": [0.0, 0.0, 0.0], "spread": [0.0, 0.1, 0.7]}, "at_250_C": "By r²SCAN+rVV10, on TiN(100) the precursor binds by 4.4 eV and stays, and is assumed to be taken up at every collision, which is an upper limit, as any barrier on its way in is left out. On Al₂O₃ the precursor is taken up by reacting (O–H* + TiCl₄ → O–TiCl₃* + HCl), at about 10^4 s⁻¹. Its calculated uptake is within tenfold on the two by all 3 methods. It's over 1 s⁻¹ on both by all 3 methods."}, "run_times": {"about": "Measured hours of all the calculations that this pair draws on, most of which other records share. A card is a GPU.", "programs": ["dft", "dft", "PET-MAD-S 1.6.0", "simple-dftd3 1.7"], "r²SCAN+rVV10": {"core_hours": 199.95}, "rev-vdW-DF2": {"core_hours": 16.3}, "optB88-vdW": {"core_hours": 10.97}, "HSE06-D3(BJ)": {"core_hours": 5.66, "card_hours": 0.03}, "ωB97M-V": {"core_hours": 22.16, "card_hours": 0.06}, "searches, and other runs": {"core_hours": 109.78, "card_hours": 0.05}}}